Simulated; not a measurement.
{"formula": "Pd4CuAg3", "space_group": "I4/mmm", "property": "plasma frequency and Fermi velocity", "method": {"name": "r²SCAN", "program": "The DFT code and BoltzTraP2 26.3.1", "known_error": "In our tests on 28 metals, its plasma frequencies missed the measured ones by 13% in the median and were mostly too high, most of all in the magnets Fe and FeSn, at 1.7 and 2.6 times the measured."}, "notes": ["BoltzTraP2 interpolated the bands from 1066 irreducible k-points. The sums over the Fermi surface are at 300 K, without spin–orbit coupling. The plasma frequency is Drude's, unscreened. All electrons are taken to have one mean free path λ, which isn't calculated. Correlations that make electrons heavier are left out."], "values": {"plasma_frequency_eV": 6.65, "rms_fermi_velocity_1e5_m_per_s": 8.29, "resistivity_times_mean_free_path_1e-16_ohm_m2": 9.99, "lowest_plasma_frequency_eV": 6.44, "highest_plasma_frequency_eV": 6.76, "resistivity_times_mean_free_path_along_best_axis_1e-16_ohm_m2": 9.33, "resistivity_times_mean_free_path_along_worst_axis_1e-16_ohm_m2": 11.6}, "structure": {"cell": {"a": 3.945, "c": 15.77}, "sites": [["Pd", "8g", 0, 0.5, 0.1203], ["Cu", "2a", 0, 0, 0], ["Ag", "2b", 0, 0, 0.5], ["Ag", "4e", 0, 0, 0.2499]], "relaxed_in": "r²SCAN", "starting_structure": "a calculated one from the Alexandria database"}, "ground_state": {"method": "r²SCAN", "program": "dft", "energy_above_hull_meV_per_atom": 38, "magnetic_order": "none"}, "notes_on_the_results": {"notes": ["The plasma frequency is 6.76 eV in the ab plane and 6.44 along c, with a root mean square of 6.65. On their own k-mesh, these sums have 0.38 states per eV and atom at the Fermi level.", "The resistivity times λ is 9.33 × 10⁻¹⁶ Ω m² in the ab plane and 11.6 along c, with a harmonic mean of 9.99."]}, "run_times": {"this_property": ["r²SCAN single point with band energies, 2 runs (8 atoms, 400 k-points): 14 s (bands at 65 k-points) and 22 s (bands at 161 k-points) on 4 vCPUs (AMD EPYC).", "r²SCAN single point with band energies, 6 runs (8 atoms, 400 k-points): from 11 s (bands at 533 k-points) to 18 s (bands at 320 k-points) on 16 vCPUs (AMD EPYC), summing to 87 s.", "BoltzTraP2, band interpolation and Boltzmann transport, 4 runs (8 atoms, 7 bands): from 11 s (65 irreducible k-points) to 28 s (1,066 irreducible k-points) on 4 vCPUs (AMD EPYC), summing to 76 s.", "Together these used 31 vCPU-minutes."]}}